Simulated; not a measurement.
{"formula": "In13Bi3", "space_group": "Amm2", "property": "plasma frequency and Fermi velocity", "method": {"name": "r²SCAN", "program": "The DFT code and BoltzTraP2 26.3.1", "known_error": "In our tests on 28 metals, its plasma frequencies missed the measured ones by 13% in the median and were mostly too high, most of all in the magnets Fe and FeSn, at 1.7 and 2.6 times the measured."}, "notes": ["BoltzTraP2 interpolated the bands from 11109 irreducible k-points. The sums over the Fermi surface are at 300 K, without spin–orbit coupling. The plasma frequency is Drude's, unscreened. All electrons are taken to have one mean free path λ, which isn't calculated. Correlations that make electrons heavier are left out."], "caution": "The crystal's structure or ground state is in some doubt; see the notes after the results.", "structure": {"cell": {"a": 9.307, "b": 10.437, "c": 9.181}, "sites": [["In", "2a", 0, 0, 0.0074], ["In", "2a", 0, 0, 0.4396], ["In", "2b", 0.5, 0, 0.5], ["In", "4c", 0.2802, 0, 0.2307], ["In", "4d", 0, 0.2397, 0.2262], ["In", "4e", 0.5, 0.2549, 0.2296], ["In", "8f", 0.2518, 0.2512, 0.4767], ["Bi", "2b", 0.5, 0, 0.9616], ["Bi", "4c", 0.2102, 0, 0.7139]], "relaxed_in": "r²SCAN", "starting_structure": "a calculated one from the Alexandria database"}, "values": {"plasma_frequency_eV": 4.93, "rms_fermi_velocity_1e5_m_per_s": 8.02, "resistivity_times_mean_free_path_1e-16_ohm_m2": 17.5, "lowest_plasma_frequency_eV": 4.44, "highest_plasma_frequency_eV": 5.35, "resistivity_times_mean_free_path_along_best_axis_1e-16_ohm_m2": 14.9, "resistivity_times_mean_free_path_along_worst_axis_1e-16_ohm_m2": 21.0}, "ground_state": {"method": "r²SCAN", "program": "dft", "energy_above_hull_meV_per_atom": 78, "magnetic_order": "none"}, "notes_on_the_results": {"notes": ["The plasma frequency is 5.35 eV along b, 4.96 along a and 4.44 along c, with a root mean square of 4.93. On their own k-mesh, these sums have 0.40 states per eV and atom at the Fermi level.", "The resistivity times λ is 14.9 × 10⁻¹⁶ Ω m² along b, 17.6 along a and 21.0 along c, with a harmonic mean of 17.5.", "The remaining notes are on the crystal's structure and ground state.", "Started from a learned potential's guess instead, DFT relaxes the crystal into another form, with space group Amm2 and 28.30 Å³ per atom, which is 7 meV per atom lower, and which the energy above the hull doesn't count."]}, "run_times": {"this_property": ["r²SCAN single point with band energies, 21 runs (16 atoms, 108 k-points): from 20 s (bands at 42 k-points) to 5.2 min (bands at 1,587 k-points) on 16 vCPUs (AMD EPYC), summing to 51 min.", "BoltzTraP2, band interpolation and Boltzmann transport, 5 runs (16 atoms): from 3 s (7 bands, 42 irreducible k-points) to 17 s (9 bands, 1,464 irreducible k-points) on 4 vCPUs (AMD EPYC), summing to 42 s.", "BoltzTraP2, band interpolation and Boltzmann transport, 2 runs (16 atoms, 9 bands): 59 s (4,000 irreducible k-points) and 6.4 min (11,109 irreducible k-points) on 32 vCPUs.", "Together these used 18 vCPU-hours."]}}